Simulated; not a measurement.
{"formula": "Fe9Al15O32", "space_group": "C2", "property": "effective masses", "method": {"name": "r²SCAN+U without spin–orbit coupling or phonons, as the bare bands' conductivity masses, averaged over each edge's carriers at 300 K", "program": "The DFT code and BoltzTraP2 26.3.1"}, "notes": ["A carrier's mass is the harmonic mean over directions.", "The distance to the next band is the least at one k-point, among the states within 0.1 eV of the edge.", "The moments are held in their order, which a real crystal may have lost at 300 K. Another order, even of nearly the same energy, can halve or double a heavy mass.", "Values are capped at 50 mₑ. A heavier mass is only rough, and the interpolation's noise can make it far too light.", "The calculated cell is nearly 8 copies of a smaller one. That folds the bands, so the next band can be the same one, brought from another wavevector.", "These masses can depend strongly on the U, and with the same U two codes differed by a quarter in one of our tests. Real carriers in such a crystal may hop as small polarons, which are left out.", "The remaining notes are on the crystal's structure and ground state.", "In our tests on oxides, the gap in r²SCAN with a U missed measured ones by 0.5 eV on average, and was about as often too wide as too narrow.", "r²SCAN+U can choose the wrong magnetic order, or give one to a crystal that really has none.", "With a U, an order of the d orbitals can distort a crystal far more than it really does."], "caution": "Some of these results are doubtful; see the notes after them.", "structure": {"cell": {"a": 10.041, "b": 5.774, "c": 19.167, "beta": 100.48}, "sites": [["Fe", "2a", 0, 0, 0], ["Fe", "4c", 0.0305, 0.5056, 0.095], ["Fe", "4c", 0.0337, 0.0064, 0.5928], ["Fe", "4c", 0.212, 0.0122, 0.157], ["Fe", "4c", 0.2229, 0.5134, 0.6563], ["Al", "2b", 0, 0.5054, 0.5], ["Al", "4c", 0.0064, 0.2648, 0.7495], ["Al", "4c", 0.0057, 0.7647, 0.7485], ["Al", "4c", 0.1218, 0.5099, 0.3754], ["Al", "4c", 0.1309, 0.0089, 0.8736], ["Al", "4c", 0.2439, 0.5154, 0.2506], ["Al", "4c", 0.2499, 0.2522, 0.0007], ["Al", "4c", 0.2497, 0.2559, 0.4995], ["O", "4c", 0.0375, 0.0139, 0.1929], ["O", "4c", 0.0474, 0.5144, 0.6906], ["O", "4c", 0.0596, 0.5162, 0.2001], ["O", "4c", 0.0726, 0.0154, 0.6983], ["O", "4c", 0.0736, 0.2876, 0.4415], ["O", "4c", 0.0736, 0.7269, 0.4425], ["O", "4c", 0.0796, 0.2279, 0.9388], ["O", "4c", 0.0808, 0.7805, 0.9367], ["O", "4c", 0.1709, 0.2945, 0.3085], ["O", "4c", 0.1707, 0.7322, 0.3099], ["O", "4c", 0.1823, 0.2309, 0.8084], ["O", "4c", 0.183, 0.7947, 0.807], ["O", "4c", 0.1851, 0.5046, 0.5509], ["O", "4c", 0.1913, 0.0001, 0.0522], ["O", "4c", 0.2028, 0.5032, 0.0579], ["O", "4c", 0.2092, 0.0069, 0.5591]], "relaxed_in": "r²SCAN+U (U = 2.5 eV on Fe)", "starting_structure": "a calculated one from the Materials Project"}, "values": {"electron_mass_mₑ": "over 50", "electron_masses_by_direction_mₑ": {"along b": 40, "along a": "over 50", "normal to the ab plane": "over 50"}, "electron_density_of_states_mass_mₑ": 15, "effective_density_of_conduction_states_at_300_K_per_cm3": 1.5e+21, "distance_to_the_next_conduction_band_of_its_spin_eV": 0.0, "hole_mass_mₑ": 49, "hole_masses_by_direction_mₑ": {"along b": 18, "at 7° from the normal to the ab plane": "over 50", "at 7° from a": "over 50"}, "hole_density_of_states_mass_mₑ": 18, "effective_density_of_valence_states_at_300_K_per_cm3": 2e+21, "distance_to_the_next_valence_band_of_its_spin_eV": 0.0}, "ground_state": {"method": "r²SCAN+U", "program": "dft", "energy_above_hull_meV_per_atom": 5, "magnetic_order": "antiferromagnetic"}, "notes_on_the_results": {"notes": ["Electrons: 40.4 mₑ along b, 2700 along a and over 43000 normal to the ab plane, with a harmonic mean of 120. Their density-of-states mass, with all bands and valleys, is 15.5 mₑ. At the edge's own wavevector, the next band of its spin lies 0.03 eV higher. Among the states within 0.1 eV of the edge, that vertical distance falls to zero.", "Holes: 17.5 mₑ along b, 300 at 7° from the normal to the ab plane and 950 at 7° from a, with a harmonic mean of 48.9. Their density-of-states mass, with all bands and valleys, is 18.3 mₑ. Two bands of one spin meet at the edge, to within 5 meV.", "The interpolation failed our checks on a uniform k-mesh of 60 points, so these masses are from one of 144, with any finer points near the band edges.", "The remaining notes are on the crystal's structure and ground state.", "The crystal's relaxation began in space group C2/m with 56 atoms in the primitive cell, and didn't keep that symmetry."], "on_the_method": {"known_error": "We have no test on magnets or on bands as narrow as its electrons' and holes', whose masses depend strongly on the functional and the U, and whose real carriers often hop as small polarons."}}, "run_times": {"this_property": ["r²SCAN+U single point with band energies, 14 runs (112 atoms, 49 k-points, spin-polarised): from 2.4 min (bands at 1 k-point) to 47 min (bands at 160 k-points) on 16 vCPUs, summing to 3.2 h.", "BoltzTraP2, band interpolation and Boltzmann transport, 2 runs (112 atoms, 22 bands): 5 s (20 irreducible k-points) and 5 s (59 irreducible k-points) on 4 vCPUs.", "Together these used 51 vCPU-hours."]}}